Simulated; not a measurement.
{"formula": "Mg3VO4", "space_group": "P2/c", "property": "phonon spectrum", "method": {"name": "harmonic phonons by finite displacements in r²SCAN+U", "program": "The DFT code for the forces and phonopy 4.13 for the interpolation, with our own scripts for the force constants and sums", "known_error": "In our tests of r²SCAN on magnetic insulators, mostly with a U, the highest optical frequency at Γ, without any longitudinal shift, was typically 1% from the measured one and at worst 35% (17 crystals), and the entropy, which lacks the spins' part, up to 22% too low (4)."}, "notes": ["The force constants are from frozen waves at 8 distinct wavevectors, on a superlattice that is at least 10 Å across.", "The LO–TO splitting is from Born charges and ε∞ found by perturbation theory with PBEsol+U, on the crystal as relaxed in PBEsol+U, with a U of 2.4 eV on V, so the longitudinal modes and the highest frequency are less sure than the rest.", "The optical frequencies at Γ are without the shift of the longitudinal modes.", "The sums over the modes are given whether or not the crystal survives to each temperature, and leave out anharmonicity, thermal expansion and the spins' part.", "An instability between the calculated wavevectors could be missed, as could a weak one to a uniform strain.", "The Debye temperature is that of a Debye spectrum with the same mean frequency, and can lie far from the usual one, which rests on the sound waves.", "The dispersion's lines are in the reciprocal axes of the conventional cell, and run from Γ up to the wave that doubles the primitive cell. A point with * is interpolated, which is least sure for the lowest branches, and can make a real mode imaginary. At ζ = 0 the longitudinal modes have their shift for that direction.", "Wavevectors q are in the reciprocal axes of the conventional cell.", "The remaining notes are on the crystal's structure and ground state.", "In our tests on oxides, the gap in r²SCAN with a U missed measured ones by 0.5 eV on average, and was about as often too wide as too narrow.", "r²SCAN+U can choose the wrong magnetic order, or give one to a crystal that really has none."], "caution": "The crystal's structure or ground state is in some doubt; see the notes after the results.", "values": {"has_imaginary_modes": false, "highest_frequency_cm-1": 683, "optical_frequencies_at_gamma_cm-1": [224, 245, 257, 262, 267, 268, 272, 281, 285, 289, 333, 336, 337, 340, 341, 342, 349, 352, 369, 371, 399, 403, 403, 406, 411, 413, 430, 431, 449, 451, 464, 469, 474, 475, 476, 484, 484, 488, 505, 515, 536, 552, 557, 579, 595], "highest_longitudinal_frequency_at_gamma_cm-1": 682, "frequencies_at_zone_boundary_cm-1": {"q = (0, 1/2, 0)": [138, 144, 153, 163, 223, 240, 247, 276, 277, 279, 282, 291, 294, 307, 325, 326, 340, 351, 368, 369, 381, 383, 384, 386, 397, 408, 410, 414, 421, 423, 436, 442, 445, 460, 467, 469, 486, 486, 490, 494, 509, 513, 515, 530, 548, 559, 647, 679], "q = (1/2, 0, 0)": [165, 167, 189, 189, 238, 238, 243, 264, 268, 275, 280, 290, 308, 309, 310, 311, 331, 334, 371, 371, 381, 389, 391, 392, 398, 408, 410, 410, 420, 421, 425, 433, 436, 437, 438, 448, 475, 478, 486, 491, 531, 536, 538, 546, 547, 556, 652, 679], "q = (0, 0, 1/2)": [171, 171, 180, 180, 233, 233, 262, 262, 281, 281, 288, 288, 301, 301, 312, 312, 334, 334, 373, 373, 377, 377, 394, 394, 399, 399, 413, 413, 423, 423, 427, 427, 440, 440, 447, 447, 477, 477, 484, 484, 529, 529, 539, 539, 563, 563, 648, 648], "q = (1/2, 0, 1/2)": [185, 185, 193, 193, 236, 236, 259, 259, 266, 266, 273, 273, 283, 283, 301, 301, 322, 322, 345, 345, 368, 368, 387, 387, 409, 409, 413, 413, 429, 429, 433, 433, 442, 442, 472, 472, 478, 478, 490, 490, 526, 526, 555, 555, 584, 584, 602, 602], "q = (1/2, 1/2, 0)": [200, 202, 216, 217, 217, 231, 240, 244, 279, 282, 294, 296, 296, 320, 324, 331, 346, 351, 351, 359, 360, 377, 385, 398, 399, 408, 409, 411, 416, 418, 424, 429, 433, 457, 458, 464, 473, 478, 485, 487, 504, 527, 528, 531, 578, 592, 627, 633], "q = (1/2, 1/2, 1/2)": [202, 202, 233, 233, 238, 238, 246, 246, 258, 258, 272, 272, 288, 288, 299, 299, 354, 354, 372, 372, 377, 377, 392, 392, 401, 401, 408, 408, 413, 413, 425, 425, 437, 437, 444, 444, 476, 476, 485, 485, 513, 513, 555, 555, 598, 598, 616, 616], "q = (0, 1/2, 1/2)": [206, 206, 218, 218, 226, 226, 232, 232, 276, 276, 294, 294, 308, 308, 337, 337, 347, 347, 357, 357, 377, 377, 382, 382, 401, 401, 412, 412, 413, 413, 425, 425, 449, 449, 466, 466, 481, 481, 483, 483, 508, 508, 534, 534, 589, 589, 616, 616]}, "dispersion_cm-1": {"(ζ, 0, 0)": {"ζ = 0": [0, 0, 0, 224, 245, 257, 262, 267, 268, 272, 281, 285, 290, 333, 336, 337, 341, 341, 342, 349, 353, 369, 371, 399, 403, 403, 407, 413, 430, 431, 449, 451, 463, 464, 469, 474, 475, 477, 484, 488, 505, 512, 536, 552, 557, 579, 595, 683], "ζ = 1/4*": [90, 93, 152, 232, 239, 242, 245, 260, 266, 280, 281, 284, 290, 301, 308, 333, 335, 357, 360, 374, 376, 378, 386, 391, 400, 401, 410, 420, 427, 434, 438, 440, 440, 444, 446, 464, 475, 479, 482, 487, 517, 519, 527, 554, 557, 574, 624, 683], "ζ = 1/2": [165, 167, 189, 189, 238, 238, 243, 264, 268, 275, 280, 290, 308, 309, 310, 311, 331, 334, 371, 371, 381, 389, 391, 392, 398, 408, 410, 410, 420, 421, 425, 433, 436, 437, 438, 448, 475, 478, 486, 491, 531, 536, 538, 546, 547, 556, 652, 679]}, "(0, ζ, 0)": {"ζ = 0": [0, 0, 0, 224, 245, 257, 262, 267, 271, 272, 281, 285, 289, 333, 335, 340, 340, 341, 342, 349, 352, 369, 371, 403, 403, 404, 406, 411, 430, 431, 449, 451, 457, 464, 472, 474, 475, 476, 483, 488, 505, 515, 536, 552, 557, 578, 595, 678], "ζ = 1/4*": [75, 77, 124, 204, 217, 251, 258, 269, 274, 282, 289, 293, 302, 308, 322, 329, 336, 352, 352, 366, 372, 377, 380, 383, 402, 402, 409, 411, 429, 435, 437, 445, 446, 463, 471, 472, 476, 486, 493, 497, 506, 509, 525, 528, 558, 567, 626, 679], "ζ = 1/2": [138, 144, 153, 163, 223, 240, 247, 276, 277, 279, 282, 291, 294, 307, 325, 326, 340, 351, 368, 369, 381, 383, 384, 386, 397, 408, 410, 414, 421, 423, 436, 442, 445, 460, 467, 469, 486, 486, 490, 494, 509, 513, 515, 530, 548, 559, 647, 679]}, "(0, 0, ζ)": {"ζ = 0": [0, 0, 0, 224, 245, 257, 262, 268, 270, 272, 281, 285, 289, 333, 336, 337, 340, 341, 342, 349, 353, 369, 371, 399, 403, 403, 411, 413, 430, 431, 449, 451, 454, 464, 469, 474, 475, 483, 484, 488, 505, 514, 536, 552, 557, 579, 595, 661], "ζ = 1/4*": [91, 95, 151, 224, 230, 247, 261, 266, 271, 275, 277, 292, 293, 303, 308, 332, 334, 350, 354, 363, 370, 378, 386, 398, 404, 411, 416, 417, 431, 435, 436, 436, 440, 442, 453, 462, 474, 478, 484, 484, 510, 522, 531, 547, 563, 587, 612, 660], "ζ = 1/2": [171, 171, 180, 180, 233, 233, 262, 262, 281, 281, 288, 288, 301, 301, 312, 312, 334, 334, 373, 373, 377, 377, 394, 394, 399, 399, 413, 413, 423, 423, 427, 427, 440, 440, 447, 447, 477, 477, 484, 484, 529, 529, 539, 539, 563, 563, 648, 648]}}, "density_of_states": {"bin_width_cm-1": 40, "percent_of_modes": [0, 0, 1, 1, 3, 6, 10, 10, 7, 13, 16, 11, 8, 5, 4, 3, 1, 0]}, "mean_frequency_cm-1": 387, "mean_frequency_by_element_cm-1": {"Mg": 344, "V": 279, "O": 446}, "debye_temperature_of_the_mean_frequency_K": 742, "widest_gap_cm-1": 0, "zero_point_energy_meV_per_atom": 72.0, "vibrational_free_energy_meV_per_atom": {"50 K": 72, "100 K": 72, "200 K": 67, "298 K": 56, "600 K": -14, "1000 K": -162}, "vibrational_entropy_J_per_K_mol_atoms": {"50 K": 0.2, "100 K": 1.6, "200 K": 7.8, "298 K": 14.3, "600 K": 29.1, "1000 K": 41.3}, "isochoric_heat_capacity_J_per_K_mol_atoms": {"50 K": 0.6, "100 K": 4.5, "200 K": 13.8, "298 K": 18.6, "600 K": 23.1, "1000 K": 24.3}, "isochoric_specific_heat_at_298_K_J_per_g_K": 0.793, "mean_on_site_force_constant_N_per_m": {"Mg": 184, "V": 266, "O": 198}, "rms_displacement_along_one_axis_at_298_K_Å": {"Mg": 0.064, "V": 0.055, "O": 0.064}, "rms_displacement_along_one_axis_at_0_K_Å": {"Mg": 0.047, "V": 0.037, "O": 0.051}, "rms_displacement_by_axis_at_298_K_Å": {"Mg": {"a": 0.063, "b": 0.064, "c": 0.063}, "V": {"a": 0.053, "b": 0.054, "c": 0.057}, "O": {"a": 0.063, "b": 0.064, "c": 0.064}}}, "structure": {"cell": {"a": 5.203, "b": 5.996, "c": 5.162, "beta": 109.34}, "sites": [["Mg", "2e", 0, 0.1236, 0.25], ["Mg", "2e", 0, 0.626, 0.25], ["Mg", "2f", 0.5, 0.8769, 0.25], ["V", "2f", 0.5, 0.3792, 0.25], ["O", "4g", 0.2398, 0.3691, 0.5001], ["O", "4g", 0.2485, 0.1219, 0.9962]], "relaxed_in": "r²SCAN+U (U = 1 eV on V)", "starting_structure": "a calculated one from the Open Quantum Materials Database"}, "ground_state": {"method": "r²SCAN+U", "program": "dft", "energy_above_hull_meV_per_atom": 4, "magnetic_order": "antiferromagnetic"}, "notes_on_the_results": {"notes": ["The zone's boundary is listed only where a wave doubles the cell. The softest mode there has 44% of its kinetic energy on V, 29% on Mg and 28% on O.", "The spectrum has no gap wider than 6 cm⁻¹.", "The forces are those of its calculated antiferromagnetic order at 0 K.", "The remaining notes are on the crystal's structure and ground state.", "The lowest calculated mixture of competing phases rests on the fitted energy of V, with which that metal's compounds are usually off by 0.1 eV for each of its atoms, and seldom by over 0.3. Alloys and other metal-rich compounds of V are left out in r²SCAN+U, and one of them might lower the mixture."]}, "run_times": {"this_property": ["r²SCAN+U single point, 115 runs (spin-polarised): from 19 s (32 atoms, 64 k-points) to 2.6 min (64 atoms, 32 k-points) on 16 vCPUs, summing to 1.9 h.", "PBEsol+U single point (32 atoms, 36 k-points, spin-polarised): 21 s on 4 vCPUs (AMD EPYC).", "PBEsol+U single point (32 atoms, 144 k-points, spin-polarised): 12 s on 16 vCPUs (AMD EPYC).", "PBEsol+U relaxation (32 atoms, 36 k-points, spin-polarised, 5 steps): 15 s on 16 vCPUs (AMD EPYC).", "PBEsol+U single point with band energies, 2 runs (32 atoms, 144 k-points, spin-polarised): 16 s (bands at 5 k-points) and 36 s (bands at 78 k-points) on 16 vCPUs (AMD EPYC).", "PBEsol+U DFPT permittivity and Born charges with their ground state (32 atoms, 60 k-points, 120-point k-mesh for the field's response in a reduced basis, spin-polarised): 7.2 min on 16 vCPUs (AMD EPYC).", "phonopy, phonon spectrum and thermal properties from given force constants (16 atoms): 13 s on 4 vCPUs (Intel Xeon).", "phonopy, phonon density of states from given force constants (16 atoms): 6 s on 4 vCPUs (Intel Xeon).", "phonopy, phonon dispersion from given force constants (16 atoms): 1 s on 4 vCPUs (Intel Xeon).", "Together these used 33 vCPU-hours."]}}